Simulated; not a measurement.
{"formula": "Hg2MoO4", "space_group": "C2/c", "property": "quasiparticle band gap", "method": {"name": "G₀W₀ from r²SCAN, without phonons or spin–orbit coupling, but for the values that name the coupling", "program": "dft", "known_error": "In our tests on 47 oxides of early transition metals, G₀W₀ from r²SCAN was nearly always too wide: by 0.3 eV on average against ten band gaps, and by 1.2 against 37 edges of absorption. With Ti, V or Cr that is probably partly because our basis is incomplete."}, "notes": ["For the gap with spin–orbit coupling, each band edge is moved as the coupling moves it in r²SCAN.", "Excitons absorb light below this gap: by some tens of meV in a covalent semiconductor, by up to several tenths of an eV in an oxide, and by 1 to 4 eV where molecular ions or separate groups, such as NO₂⁻ or VO₄³⁻, hold them.", "The DFT code gives the quasiparticle levels, and our own scripts extrapolate them in plane waves and k-points and interpolate them onto a denser mesh of k-points.", "Coordinates of k are in the reciprocal axes of the conventional cell."], "structure": {"cell": {"a": 8.694, "b": 11.555, "c": 4.885, "beta": 114.48}, "sites": [["Hg", "8f", 0.1403, 0.1075, 0.4822], ["Mo", "4e", 0, 0.6016, 0.25], ["O", "8f", 0.1345, 0.451, 0.1444], ["O", "8f", 0.1433, 0.305, 0.6983]], "relaxed_in": "r²SCAN+rVV10", "starting_structure": "a calculated one from the Materials Project"}, "values": {"band_gap_eV": 2.89, "gap_type": "indirect", "valence_top_at": "near k = (0.4, 0, −0.29)", "conduction_bottom_at": "near k = (0.7, 0, −0.43)", "least_direct_gap_eV": 2.99, "least_direct_gap_at": "near k = (0.47, 0.01, −0.34)", "numerical_error_eV": 0.07, "quasiparticle_weight_at_valence_top": 0.77, "quasiparticle_weight_at_conduction_bottom": 0.78, "gap_between_the_same_states_in_r²SCAN_eV": 1.91, "gap_between_the_same_states_with_bare_exchange_eV": 8.6, "band_gap_with_spin_orbit_eV": 2.87, "least_direct_gap_with_spin_orbit_eV": 2.97}, "ground_state": {"method": "r²SCAN+rVV10", "program": "dft", "energy_above_hull_meV_per_atom": 0, "band_gap_eV": 1.9, "band_gap_with_spin_orbit_eV": 1.88, "magnetic_order": "none"}, "notes_on_the_results": {"notes": ["G₀W₀ starts from r²SCAN without rVV10, whose gap on this structure is 1.91 eV.", "At their nearest, the two edges' k-points lie 0.24 Å⁻¹ apart.", "On 32 k-points, with the screening and the empty bands cut off at 100 eV, G₀W₀'s gap is an unconverged 2.81 eV. Extrapolating the mesh, from 16 and 32 points, changes that by −0.01 eV. Extrapolating the basis, by runs with harder PAW files and cutoffs of up to 260 eV on a coarser mesh, and by a remainder that is fitted to higher cutoffs in small cells, changes it by +0.09 eV. An edge lies between the mesh's points, where the correction is interpolated. The numerical error is about ±0.07 eV, mostly from the basis.", "Spin–orbit coupling changes r²SCAN's gap by under 0.02 eV."]}, "run_times": {"this_property": ["G₀W₀@r²SCAN quasiparticle energies with their ground state, 5 runs (14 atoms): from 14 s (2 k-points, 585 bands, 100 eV screening cutoff) to 2.4 min (2 k-points, 2,204 bands, 260 eV screening cutoff) on 4 vCPUs (Intel Xeon), summing to 5.1 min.", "G₀W₀@r²SCAN quasiparticle energies with their ground state (14 atoms, 32 k-points, 585 bands, 100 eV screening cutoff): 20 s on 16 vCPUs (Intel Xeon).", "r²SCAN+rVV10 single point with band energies, 2 runs (14 atoms, 45 k-points): 12 s (bands at 5 k-points) and 15 s (bands at 12 k-points) on 4 vCPUs (Intel Xeon).", "r²SCAN single point (14 atoms, 45 k-points): 12 s on 4 vCPUs (Intel Xeon).", "r²SCAN single point (14 atoms, 200 k-points): 9 s on 16 vCPUs (AMD EPYC).", "r²SCAN single point with band energies (14 atoms, 45 k-points, bands at 95 k-points): 9 s on 16 vCPUs (AMD EPYC).", "r²SCAN single point with band energies, 4 runs (14 atoms, 45 k-points): from 11 s (bands at 32 k-points) to 21 s (bands at 43 k-points) on 4 vCPUs, summing to 67 s.", "r²SCAN+SOC single point with band energies (14 atoms, 45 k-points, with a search for the band edges over many further k-points): 20 s on 16 vCPUs (Intel Xeon).", "r²SCAN single point with band energies (14 atoms, 45 k-points, bands at 5 k-points): 14 s on 4 vCPUs (Intel Xeon).", "Together these used 44 vCPU-minutes."]}}